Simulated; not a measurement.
{"film": "amorphous In–Ga–Zn oxide (In:Ga:Zn = 4:2:3)", "defect": "one added H", "series": "Added H atoms in amorphous In–Ga–Zn oxide (In:Ga:Zn = 4:2:3), from site to site", "method": "Plane-wave PAW DFT in our DFT code, at the one k-point (¼, ¼, ¼) and at the film's own fixed lattice. r²SCAN found the structures, with the middle of a smooth cutoff at 330 eV in the searches and then at 540 eV. HSE06, DD-PBE0 and HISS are single points at those structures, at 510 eV. DD-PBE0 has 1/ε∞ = 0.267 of exact exchange, by the film's calculated ε∞, and HISS is a double range-separated hybrid. An even number of electrons was relaxed without spin, and then tested for a lower magnetic state in r²SCAN, but in the hybrids only at saddles with a narrow gap. \"HSE06, relaxed\" is no single point, but has each structure converged again in HSE06. At each charge DFT relaxed starting structures about the site, and for a full shell that stayed there a learned potential proposed more. The lowest form at the site was taken, which needn't be the lowest in the cell. Where hops were searched, it then settled, step by step, into any lower minimum that it reaches with its electrons kept, either over less than 0.2 eV or, if that minimum is no hop away, by a way no higher than its lowest hop. Values are for the settled form unless they say otherwise. H was searched throughout one sphere, of radius 3.5 Å about an O, so its forms lie at different places. At +1 it's a hydroxyl. At −1 it was searched as H⁻ on metal, and separately as a hydroxyl beside two electrons that metals trap within 4.2 Å of the H, and a level takes the lower of those in each method unless it says otherwise. That second search mostly began by drawing two metals together as the O between them made way. It had no learned potential, hops or settling, so how fast its form arises is unknown, and charge 0 wasn't started from it. A formation energy has the Fermi level at the conduction edge, counts O from ½O₂ and H from ½H₂ at rest, and has Kumagai and Oba's correction for a charge's images. A level (q/q′) is the Fermi level at which those charges tie. Levels are counted from the same method's conduction edge in the perfect cell, with its atoms at rest, so a negative one is in the gap and a positive one in the band. That edge is at Γ, from a 2×2×2 mesh. Electrons that spread over more than a quarter of the atoms are the band's, and give no value. Atoms' shares and charges, lengths and harmonic wavenumbers are r²SCAN's. A free energy adds the ideal gas and three modes for each atom that comes or goes, and no other change in the film's vibrations or edges. To see whether the glass itself had relaxed, each full shell's form was undone, with any missing O put back in the best of up to 25 holes. A form one hop away wasn't, and may include such a gain. It's the end of one of the lowest few hops, and others may end lower. In, Ga and Zn count as bonded to O within 2.65, 2.35 and 2.5 Å, and to H within 2.45, 2.2 and 2.25. A bond to O is broken or made if it passes that by 0.15 Å on both sides. Coordinates are in Å from the O, the vacant site, the H or the middle of two H.", "film's_making": "The film is modelled by 6 cubic, periodic and stoichiometric cells of 168 atoms, with no surface and no hydrogen of their own. A learned potential cooled each from a melt, at 10 K/ps from 1,900 to 700 K, at no pressure. 2 more of this film's cells were dropped for beginning to crystallise. r²SCAN relaxed the cells to zero pressure, though a cube keeps a shear stress of about 1 GPa, and aged them: it put a vacancy (neutral, and +2) or a proton at each O, or a hydride beside each metal atom, relaxed, undid that and relaxed again, and kept any form that was over 0.04 eV lower with no O–O or metal–metal bond. A wider search can still find lower ones. A sputtered or ALD film isn't made so, and its structure may differ.", "known_errors": "At 34 sites r²SCAN's search was repeated with twice the effort and another seed. Of their 60 forms, 49 kept their energy within 0.05 eV. Seven came out lower, by up to 0.4 eV (about 30% of r²SCAN's gap), and four higher, by up to 0.75. Forms in five compositions were relaxed again in cells eight times as large, in r²SCAN at the lower cutoff and with no new search. Some bare vacancies then gave their electrons to the band, and fell by 0.4 to 1.5 eV (30% of r²SCAN's gap or more), so the small cell can hold forms that a film wouldn't. They were all three neutral ones whose filled level lay within 0.3 eV of the conduction edge, three of 13 from there to 0.7, and seven of nine at +1 within 0.6, but none of 13 deeper forms. With electrons kept at the defect, 39 levels moved by 0.05 eV (root mean square; 4% of that gap), and 81 formation energies by 0.06, but 20 others, in which more than five atoms move over 0.5 Å, by 0.18 (15%). At the same structures, 16 r²SCAN levels differed in VASP by 0.04 eV, and 40 formation energies by 0.07 (root mean squares; 3 and 5% of the gap). From each method's conduction edge, 29 levels lay on average 0.57 eV higher in r²SCAN than in the RPA with G₀W₀'s edge, and 0.40 higher in HSE06 (19 and 14% of G₀W₀'s gap). DD-PBE0's and HISS's differed from the RPA's by 2 and 5% of it (root mean squares), though their gaps are 17% wider. Those tests were made before the hydroxyl was searched at −1. With about twice the starts its energy stayed within 0.05 eV at 17 of 24 sites, fell at six, by up to 0.3 eV (about 25% of r²SCAN's gap), and rose at one, by 0.4. A site then also starts from the whole cell's other minima, which lowered about one in eight, by a median of 0.3 eV and up to 1.2. Others may be missed by as much. In cells eight times as large, 20 forms with two electrons trapped beside one H were relaxed again too. Five of the nine whose filled level lay over r²SCAN's conduction edge or within 0.3 eV of it gave them to the band, but none of 11 deeper ones. With their electrons kept, their levels moved by 0.05 eV (root mean square; 3% of r²SCAN's gap). With the hydroxyl, 13 r²SCAN levels differed in VASP by 0.02 eV (2% of the gap), and 11 lay on average 0.57 eV over the RPA's, HSE06's 0.36 over, DD-PBE0's 0.04 under and HISS's 0.06 over (19, 12, 1 and 2% of G₀W₀'s gap). The correction for images puts its whole charge at the H, which by a model of two point charges lowers its level by about 0.02 eV.", "lab_check": "We found no measured thermodynamic level or formation energy of this defect in an amorphous film, so those and their trends with composition are unchecked. r²SCAN and HSE06 make H a shallow donor in crystalline ZnO, In₂O₃ and β-Ga₂O₃, as H or muonium is observed to be, while DD-PBE0 and HISS put its (+1/−1) level 0.3 eV under β-Ga₂O₃'s conduction edge. In dense amorphous InGaZnO₄ each method makes the lowest H⁺ stabler than the lowest H⁻ up to the conduction edge, in all eight cells, and in HSE06 no neutral atom was stable at any of 58 sites, as measured carriers and muons imply. A hydroxyl beside two trapped electrons, which was searched after that check, is stabler than the cell's lowest H⁺ at the edge in one of them in DD-PBE0 and HISS, and in none in r²SCAN or HSE06. With no bar set, H⁻'s filled level there (at the 50 or so sites where it stood out from the valence band) was on average 27% shallower in HSE06 than a measured state that grows with H but may be OH's, and 3 to 6% deeper in HISS and DD-PBE0. Five of hydrogen's harmonic wavenumbers in crystalline ZnO and In₂O₃ were 5.3% from measured ones in r²SCAN (root mean square, with the stretches' anharmonicity taken out), which just misses our bar of 5%. HSE06's gap of amorphous InGaZnO₄ is 21% under measured ones, and DD-PBE0's and HISS's are 8 to 9% over.", "cell": {"atoms": "In32 Ga16 Zn24 O96", "side_Å": 12.96, "film's_density_g/cm³": 6.04}, "site": "cell 4, site 127, an O that was chosen at random, apart from its cell's others", "cell's_gap_eV": {"r²SCAN": 1.03, "HSE06": 2.09, "DD-PBE0": 2.94, "HISS": 3.02, "HSE06, relaxed": 2.14}, "calculated_static_permittivity_in_the_correction": 13.1, "charges": [{"charge": "+1", "starting_structures": "54, of which 16 went to another place or bonding", "hydrogen_is": "a hydroxyl", "hydrogen": [{"nearest_O_Å": 0.979, "next_O_Å": 2.06, "between_those_O_Å": 2.98, "nearest_O's_metals": "Zn at 2.03 Å (4 O), Zn at 2.05 Å (5 O), In at 2.26 Å (5 O)", "Bader_charge_e": 0.59}], "from_the_chosen_site_Å": 2.2, "film's_change": {"furthest_move": "O by 0.56 Å", "move_over_0.5_Å": "1 O", "bonds_broken": "1 Zn–O"}, "atoms_within_3.5_Å_xyz": "H 0.00 0.00 0.00; O -0.61 0.76 0.12; O 0.77 -1.65 -0.96; O 0.95 -0.60 1.94; Zn -1.03 0.06 2.01; Zn 0.77 2.24 0.25; Zn 1.72 -0.06 -1.73; O 2.30 1.00 -0.14; In -1.75 0.37 -1.79; O 0.13 0.91 -2.56; O -2.20 -1.54 -1.14; Ga -0.77 -2.69 -1.11; In 1.51 -2.47 0.89; O -2.99 -0.19 1.47", "H's_wavenumbers_cm⁻¹": [3478, 997, 911], "formation_energy_eV": {"r²SCAN": -0.79, "HSE06": -0.62, "DD-PBE0": -0.26, "HISS": -0.31, "HSE06, relaxed": -0.59}, "of_which_the_images'_correction_in_r²SCAN_eV": 0.1, "to_add_for_a_free_energy_eV": {"for its H, against 0.05 bar of H₂": {"250 °C": 0.58}}}, {"charge": "0", "searched_without": "any start from the hydroxyl beside trapped electrons, which with one electron may be a form too, and the lowest", "starting_structures": "2, of which 2 gave electrons to the conduction band", "no_form": "r²SCAN found none here, and the hybrids weren't tried."}, {"charge": "−1", "searched_as": "H⁻ on metal", "starting_structures": "45, of which 5 went to another place or bonding and 13 gave electrons to the conduction band", "hydrogen_is": "H on metal", "hydrogen": [{"nearest_O_Å": 2.51, "its_metals": "Zn at 1.57 Å (3 O), In at 2.14 Å (5 O)", "Bader_charge_e": -0.43}], "from_the_chosen_site_Å": 3.34, "film's_change": {"furthest_move": "O by 1.10 Å", "move_over_0.5_Å": "2 O", "bonds_broken": "1 In–O and 1 Zn–O", "bonds_made": "1 In–O"}, "atoms_within_3.5_Å_xyz": "H 0.00 0.00 0.00; Zn -1.17 0.00 -1.05; In 1.24 1.73 0.23; O 2.46 0.05 -0.51; O -0.46 2.05 1.48; O -2.16 -1.55 -0.30; O 0.58 -1.58 2.20; In 0.07 0.50 2.88; In -1.38 -2.09 1.61; O 0.80 2.40 -1.68; O -0.76 -0.15 -3.00; O 2.06 0.77 2.19; In 2.57 -1.13 1.37; O -1.92 -0.26 2.70; O -2.69 1.16 -1.68", "H's_wavenumbers_cm⁻¹": [1741, 772, 606], "highest_filled_Kohn–Sham_level_with_over_8%_on_H,_where_near_or_over_the_valence_edge_eV": {"HSE06": -1.84, "DD-PBE0": -2.68, "HISS": -2.66, "HSE06, relaxed": -1.86}, "formation_energy_eV": {"r²SCAN": 1.44, "HSE06": 1.4, "DD-PBE0": 1.03, "HISS": 1.12, "HSE06, relaxed": 1.36}, "of_which_the_images'_correction_in_r²SCAN_eV": 0.09, "to_add_for_a_free_energy_eV": {"for its H, against 0.05 bar of H₂": {"100 °C": 0.31}}}, {"charge": "−1", "searched_as": "a hydroxyl beside two trapped electrons", "starting_structures": "99, of which 20 went to another place or bonding, 66 gave electrons to the conduction band and 5 trapped their charge elsewhere in the film", "hydrogen_is": "a hydroxyl", "hydrogen": [{"nearest_O_Å": 0.978, "next_O_Å": 2.14, "between_those_O_Å": 2.73, "nearest_O's_metals": "Zn at 2.02 Å (3 O), Zn at 2.06 Å (5 O), In at 2.29 Å (5 O)", "Bader_charge_e": 0.59}], "trapped_electrons": {"of_the_highest_filled_level": "In with 3 O has 19% (and gains 0.66 e), Zn with 3 O has 16% (and gains 0.39 e)", "closest_of_those_metals": "In–Zn at 2.63 Å, against 3.86 in the perfect film"}, "from_the_chosen_site_Å": 2.12, "film's_change": {"furthest_move": "In by 1.50 Å", "move_over_0.5_Å": "1 In, 4 O and 1 Zn", "bonds_broken": "4 In–O and 3 Zn–O"}, "atoms_within_3.5_Å_xyz": "H 0.00 0.00 0.00; O -0.81 0.55 0.05; O 0.58 -1.06 1.77; O 2.20 -0.05 -0.38; Zn 0.24 2.29 0.12; Zn -1.38 -0.34 1.81; Zn 1.45 -0.75 -1.95; In -1.98 -0.01 -1.83; O 0.52 -2.34 -1.26; O -0.12 0.48 -2.67; In 2.61 -0.37 1.69; In 1.15 -2.90 0.71; O -2.39 -1.88 -1.11; In 2.70 1.97 -0.74; O 0.05 2.76 2.09", "H's_wavenumbers_cm⁻¹": [3515, 925, 861], "trapped_electrons'_Kohn–Sham_level_eV": {"r²SCAN": 0.07, "HSE06": -0.4, "DD-PBE0": -1.14, "HISS": -0.8, "HSE06, relaxed": -0.53}, "formation_energy_eV": {"r²SCAN": 2.02, "HSE06": 1.71, "DD-PBE0": 1.36, "HISS": 1.37, "HSE06, relaxed": 1.66}, "of_which_the_images'_correction_in_r²SCAN_eV": 0.12, "relaxed_at_+1,_in_r²SCAN_at_the_lower_cutoff": {"over_the_form_given_at_+1_eV": 0.0, "film's_furthest_atom_from_its_first_place_Å": 0.56}}], "level_(+1/−1)_from_the_conduction_edge_eV": {"r²SCAN": 1.11, "HSE06": 1.01, "DD-PBE0": 0.65, "HISS": 0.72, "HSE06, relaxed": 0.97}, "that_level_with_each_form_at_−1_eV": {"searched as H⁻ on metal": {"r²SCAN": 1.11, "HSE06": 1.01, "DD-PBE0": 0.65, "HISS": 0.72, "HSE06, relaxed": 0.97}, "searched as a hydroxyl beside two trapped electrons": {"r²SCAN": 1.4, "HSE06": 1.17, "DD-PBE0": 0.81, "HISS": 0.84, "HSE06, relaxed": 1.13}}, "stable_charge_at_the_conduction_edge,_before_any_hop": {"r²SCAN": "+1", "HSE06": "+1", "DD-PBE0": "+1", "HISS": "+1", "HSE06, relaxed": "+1"}, "those_methods_agree_on_it": true, "notes": ["In the second form at −1, in r²SCAN, the highest filled level lies over the conduction edge or within 0.3 eV of it, so in a larger cell the band may take its electrons.", "In the second form at −1, a start whose charge was trapped further off, and so doesn't count as this defect's, lay 1.1 eV lower in the search."], "note_on_the_runs": "A run of rough relaxations has up to four, with the time of all and the steps of the longest.", "run_times": ["rough r²SCAN relaxations of a search, in our DFT code, 31 runs (168 to 169 atoms): 58 to 560 s each on 8 vCPUs (AMD EPYC).", "relaxations with a learned potential, and not DFT, 2 runs (169 atoms): 6 to 10 s each on one shared H100.", "r²SCAN relaxation and single point, in our DFT code, 3 runs (169 atoms): 215 to 697 s each on 8 vCPUs (AMD EPYC, Intel Xeon).", "single points in HSE06, DD-PBE0, HISS, with the search for lower states, in our DFT code, 3 runs (168 to 169 atoms): 37 to 62 s each on one H200.", "HSE06 relaxation and single point, in our DFT code, 3 runs (168 to 169 atoms): 24 to 28 s each on one H200.", "r²SCAN force constants by finite differences, in our DFT code, 3 runs (169 atoms): 237 to 693 s each on 8 vCPUs (AMD EPYC, Intel Xeon).", "the molecule H₂ in each method, in our DFT code (2 atoms): 179 s on 8 vCPUs (AMD EPYC).", "rough r²SCAN relaxations of a search, in our DFT code, 27 runs (168 to 169 atoms): 236 to 2,543 s each on 4 vCPUs (AMD EPYC, Intel Xeon).", "single points in HSE06, DD-PBE0, HISS, with the search for lower states, in our DFT code (169 atoms): 42 s on one H100.", "HSE06 relaxation and single point, in our DFT code (169 atoms): 40 s on one H100.", "r²SCAN relaxation and single point, in our DFT code (168 atoms): 13 s on one H200.", "single points in r²SCAN, HSE06, DD-PBE0, HISS, with the search for lower states, in our DFT code (168 atoms): 120 s on one H200.", "single points in HSE06, with the search for lower states, in our DFT code (168 atoms): 39 s on one H200."]}